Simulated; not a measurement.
{"formula": "LiFe(PO4)(OH)", "space_group": "P-1", "property": "Bader charges", "method": {"name": "r²SCAN+U (U = 2.5 eV on Fe), with Bader's analysis of the density", "program": "our DFT code", "known_error": "In our tests on over 100 crystals, our DFT code's and VASP's mean charges of an element differed by 0.01 e in the median, and by about 0.3 e at most, in perchlorates, where our DFT code's match a calculation with all the electrons."}, "notes": ["Sites are numbered by element in the order of the structure's list, and are given only where an element's atoms differ by 0.05 e or more.", "A Bader charge is not an oxidation state: in a salt it's usually smaller, and in an alloy it also counts how the atoms share the space.", "Our own script averages the atoms' charges, and gives any maximum of the density on a bond between two like atoms of a non-metal or metalloid to those atoms.", "The remaining notes are on the crystal's structure and ground state.", "In our tests on oxides, the gap in r²SCAN with a U missed measured ones by 0.5 eV on average, and was about as often too wide as too narrow.", "r²SCAN+U can choose the wrong magnetic order, or give one to a crystal that really has none."], "structure": {"cell": {"a": 5.111, "b": 5.358, "c": 7.305, "alpha": 106.32, "beta": 109.22, "gamma": 97.92}, "sites": [["Li", "2i", 0.2532, 0.6068, 0.1747], ["Fe", "1a", 0, 0, 0], ["Fe", "1b", 0, 0, 0.5], ["H", "2i", 0.3574, 0.0675, 0.3451], ["P", "2i", 0.3239, 0.6357, 0.77], ["O", "2i", 0.1131, 0.6543, 0.8815], ["O", "2i", 0.1611, 0.9537, 0.2775], ["O", "2i", 0.2665, 0.7856, 0.6164], ["O", "2i", 0.314, 0.34, 0.665], ["O", "2i", 0.3674, 0.2448, 0.0667]], "relaxed_in": "r²SCAN+U (U = 2.5 eV on Fe)", "starting_structure": "a measured one from the Crystallography Open Database"}, "values": {"mean_charges_e": {"Li": 0.91, "Fe": 2.04, "H": 0.61, "P": 3.88, "O": -1.49}, "charges_of_unlike_sites_e": {"O1": -1.56, "O2": -1.29, "O3": -1.53, "O4": -1.53, "O5": -1.53}, "mean_basin_volumes_Å3": {"Li": 3.1, "Fe": 7.5, "H": 1.8, "P": 2.7, "O": 14.5}}, "ground_state": {"method": "r²SCAN+U", "program": "our DFT code", "energy_above_hull_meV_per_atom": 0, "magnetic_order": "antiferromagnetic"}, "run_times": {"this_property": ["Our DFT code, r²SCAN+U single point with Bader charges (36 atoms, 140 k-points, spin-polarised): 63 s on 16 vCPUs (AMD EPYC)."]}}